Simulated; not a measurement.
{"film": "amorphous Nb₂O₅", "guest": "Sc", "charge": "+3", "method": "Plane-wave PAW DFT in our DFT code, at Γ, in fixed periodic cells with one added atom of the guest. Many starts were proposed by a learned potential, and r²SCAN found every structure here, with a cutoff of 330 eV, coarse grids and a held total spin. Energies are single points at those structures, with a free spin and the program's search for lower electronic states, in r²SCAN, r²SCAN+rVV10 and PBEsol at 570 eV, and in HSE06 and DD-PBE0 at 510 eV. (The cutoffs are smooth, and the program's warnings quote their upper ends, 10% higher.) Another method may prefer another site, spin or path than r²SCAN's. DD-PBE0 is PBE0 with 1/ε∞ of exact exchange, here 0.21. A full shell with a wide gap was tested for a magnetic state only in r²SCAN. There is no spin–orbit coupling, and no thermal or zero-point term. A cell's highest filled and lowest empty Kohn–Sham levels are given where they lie at the guest, shifted for its images, which can put them outside the gap.", "cells": "The film is modelled by 6 periodic cells, with no surface, which were chosen from 8 for a low energy and a wide gap. First the learned potential PET-MAD-S 1.6 quenched them from the melt at a median rate of about 60 K/ps, with springs to keep hot anions from pairing. r²SCAN, in an earlier build of our DFT code, then aged each by keeping whichever of over 100 local disturbances lowered it, and r²SCAN+rVV10 relaxed it to zero stress. This record uses 2 of them.", "check_against_measurements": "This film and charge haven't been checked. In the method's main check, which it missed, singly charged ions' barriers in SiO₂ and As₂Se₃ were about a quarter too low. Six looser comparisons were from 56% too low to 31% too high, and four disputed or doubtful measurements were missed by factors of 2 to 9.", "known_errors": "Cells' barriers scatter by a median 21% of their mean. A missed chain leaves a barrier too high, and a missed site too low. Searched twice as hard from another seed, 11 barriers under 2.8 eV moved by a mean of 7% (37% at worst). Higher ones are usually too high: 11 moved by a mean of 12% (39% at worst), mostly downwards. The RPA, at r²SCAN's structures, differed from 113 full shells' barriers by a mean of 4%, and VASP's r²SCAN from 14 barriers by 1%. In cells four times as large, 9 barriers at charge +1 moved by a mean of 1.4%, and 3 other saddles weren't found again. Real films have rarer and deeper traps, and other defects, than a few small cells do.", "film_alone": {"atoms_in_a_cell": {"Nb": 30, "O": 75}, "density_g_per_cm3": 4.68, "r²SCAN_permittivity_at_Γ_as_a_median_of_three_cells": {"static": 28.26, "optical": 4.8}, "gap_at_Γ_eV": {"r²SCAN": 3.12, "r²SCAN+rVV10": 3.12, "PBEsol": 2.72, "HSE06": 4.12, "DD-PBE0": 4.53}}, "definitions": "A cell's barrier is the highest top on the lowest chain of hops found that takes the guest from its lowest site to a site at least 10 Å away, and counts from the lowest site. The search, in r²SCAN, pulled the guest from the low sites in many directions, ran elastic bands between some of them, converged the saddles that mattered, and relaxed to both sides of each. The other methods were run only at the first site and r²SCAN's one or two highest tops, so they can miss their own highest. It's that atom's own barrier, with no field and no other defect. The charge is the whole cell's, and the barrier has no correction for its images. The film's strain energy is that of its atoms as they stand, with the guest taken away, over the untouched film. Its lasting change compares the last site with the first, each emptied and relaxed. Two of the film's atoms count as bonded up to 0.33 Å over their covalent radii's sum, unless both are Si, Ge, B or P and they share two or more N, O or C neighbours. A bond is listed as broken or made only if their distance also changes by over 0.5 Å, and a metal's contacts with metals, Si or Ge aren't listed.", "this_charge's_mean_energy_over_the_stablest_at_mid-gap_eV": {"r²SCAN": 0.0, "HSE06": 0.0}, "mean_barrier_eV": {"r²SCAN+rVV10": 2.54, "PBEsol": 2.29, "HSE06": 2.41, "DD-PBE0": 2.42}, "methods_spread_percent_of_r²SCAN's": 10, "methods_agree_on_the_cells'_order": true, "rates": {"about": "log₁₀ of the rate a second of such a move, from each method's mean barrier, with an assumed prefactor of 10¹³ a second, no field, and the film and the charge unchanged. An error of 0.2 eV is 1.5 powers of ten at 400 °C.", "100 °C": {"r²SCAN": -21.0, "r²SCAN+rVV10": -21.3, "PBEsol": -17.9, "HSE06": -19.5, "DD-PBE0": -19.7, "r²SCAN's_slowest_and_fastest_cells": [-28.3, -13.9]}, "400 °C": {"r²SCAN": -5.9, "r²SCAN+rVV10": -6.0, "PBEsol": -4.1, "HSE06": -5.0, "DD-PBE0": -5.1, "r²SCAN's_slowest_and_fastest_cells": [-9.9, -1.9]}}, "by_cell": {"cell 1": {"search": "5 paths that a learned potential proposed, 173 pulls and 13 bands met 110 sites and 20 converged saddles, in 7,894 force calls, of which the last 3,774 gained little or nothing.", "barrier_eV": {"r²SCAN": 1.99, "r²SCAN+rVV10": 2.02, "PBEsol": 1.88, "HSE06": 1.76, "DD-PBE0": 1.79}, "r²SCAN": {"lowest_site": {"film's_bonds_changed": {"made": {"Nb–O": 2}}, "neighbours_Å": "O 2.06, O 2.10, O 2.10, O 2.14, O 2.15, O 2.20", "guest's_Bader_charge_e": 2.14, "cell's_moment_μB": 0, "film's_strain_energy_eV": 3.18}, "highest_top": {"distance_from_the_lowest_site_Å": 6.0, "film's_bonds_changed_since_then": {"broken": {"Nb–O": 3}}, "neighbours_Å": "O 2.01, O 2.06, O 2.12, O 2.19, O 2.35, O 2.38, O 2.61", "guest's_Bader_charge_e": 2.11, "cell's_moment_μB": 0, "film's_strain_energy_eV": 4.63, "atoms_within_3.6_Å_of_the_guest_xyz": "O 0.51 1.90 0.44; O 0.01 -1.85 0.90; O -1.86 -0.72 -0.72; O 0.42 -1.34 -1.68; O -0.44 0.52 2.25; O 0.87 1.05 -1.94; O 1.87 -0.30 1.80; Nb -0.57 -2.67 -0.73; O -1.67 2.00 -1.43; Nb 0.24 2.73 -1.34; Nb 1.39 1.56 2.27; Nb -3.20 0.35 -1.46; Nb 1.64 -2.17 2.28; Nb 0.99 -0.27 -3.40"}, "hops": [{"top_eV": 1.28, "neighbours_at_the_top_Å": "O 1.95, O 1.99, O 2.13, O 2.25, O 2.41, O 2.45", "next_site_eV": 0.87, "neighbours_there_Å": "O 2.06, O 2.19, O 2.23, O 2.23, O 2.24, O 2.26, O 2.38", "guest_moves_Å": 2.4, "film's_largest_move_Å": 0.8, "lesser_sites_passed": 3}, {"top_eV": 1.37, "neighbours_at_the_top_Å": "O 2.09, O 2.14, O 2.15, O 2.17, O 2.31, O 2.50, O 2.76", "next_site_eV": 1.09, "neighbours_there_Å": "O 2.06, O 2.10, O 2.19, O 2.20, O 2.23, O 2.33, O 2.85", "guest_moves_Å": 1.7, "film's_largest_move_Å": 0.4}, {"top_eV": 1.31, "neighbours_at_the_top_Å": "O 2.09, O 2.11, O 2.21, O 2.26, O 2.31, O 2.38, O 2.54, O 2.85", "next_site_eV": 0.64, "neighbours_there_Å": "O 2.10, O 2.14, O 2.16, O 2.16, O 2.16, O 2.19", "guest_moves_Å": 1.7, "film's_largest_move_Å": 1.3, "lesser_sites_passed": 5}, {"top_eV": 1.99, "neighbours_at_the_top_Å": "O 2.01, O 2.06, O 2.12, O 2.19, O 2.35, O 2.38, O 2.61", "next_site_eV": 0.57, "neighbours_there_Å": "O 2.00, O 2.11, O 2.12, O 2.14, O 2.26, O 2.28, O 2.75, O 2.96", "guest_moves_Å": 3.2, "film's_largest_move_Å": 1.2}, {"top_eV": 1.28, "neighbours_at_the_top_Å": "O 2.09, O 2.10, O 2.12, O 2.14, O 2.19, O 2.37, O 2.69, O 2.93", "next_site_eV": 1.01, "neighbours_there_Å": "O 2.09, O 2.12, O 2.15, O 2.20, O 2.23, O 2.23, O 2.27", "guest_moves_Å": 2.5, "film's_largest_move_Å": 0.9, "lesser_sites_passed": 2}, {"top_eV": 1.46, "neighbours_at_the_top_Å": "O 2.11, O 2.14, O 2.17, O 2.19, O 2.23, O 2.35, O 2.49", "next_site_eV": 1.31, "neighbours_there_Å": "O 2.00, O 2.08, O 2.14, O 2.18, O 2.28, O 2.50, O 2.93", "guest_moves_Å": 2.3, "film's_largest_move_Å": 1.0, "lesser_sites_passed": 1}], "film's_bonds_changed_at_the_end": {"broken": {"Nb–O": 3}}, "lasting_change_in_the_film_eV": -0.16}}, "cell 2": {"search": "5 paths that a learned potential proposed, 140 pulls and 13 bands met 126 sites and 30 converged saddles, in 9,901 force calls, of which the last 5,269 gained little or nothing.", "barrier_eV": {"r²SCAN+rVV10": 3.05, "PBEsol": 2.69, "DD-PBE0": 3.05}, "r²SCAN": {"lowest_site": {"film's_bonds_changed": {"broken": {"Nb–O": 5}, "made": {"Nb–O": 5}}, "neighbours_Å": "O 2.05, O 2.06, O 2.15, O 2.16, O 2.21, O 2.23", "guest's_Bader_charge_e": 2.17, "cell's_moment_μB": 0, "film's_strain_energy_eV": 2.36, "atoms_within_3.6_Å_of_the_guest_xyz": "O 1.48 -0.35 1.37; O -0.91 0.57 1.76; O 0.68 1.55 -1.34; O -1.29 -1.73 0.05; O -1.46 0.24 -1.64; O 0.72 -1.49 -1.50; Nb -1.05 -1.94 -2.03; O 0.99 2.55 1.26; Nb 0.64 -0.39 3.22; Nb -0.57 1.53 -2.98; O -0.44 -1.97 2.73; Nb 1.56 3.04 -0.48"}, "highest_top": {"distance_from_the_lowest_site_Å": 3.3, "film's_bonds_changed_since_then": {"broken": {"Nb–O": 1}, "made": {"Nb–O": 1}}, "neighbours_Å": "O 1.95, O 2.02, O 2.07, O 2.08, O 2.16", "guest's_Bader_charge_e": 2.07, "cell's_moment_μB": 0, "film's_strain_energy_eV": 4.19, "atoms_within_3.6_Å_of_the_guest_xyz": "O -1.12 -1.38 -0.79; O 1.57 0.18 -1.25; O -1.72 0.43 1.06; O 0.89 0.80 1.70; O 0.20 2.15 -0.11; Nb 2.24 1.69 -0.29; Nb -0.72 2.21 1.78; Nb -2.97 -0.68 -0.18; O -0.64 0.73 -3.01; O -0.10 -1.32 2.96; O 1.36 -2.95 -0.61; Nb -0.19 -3.00 -1.54; O -3.00 0.65 -1.44; O 0.30 -1.80 -2.97; O -2.54 -1.98 1.60"}, "hops": [{"top_eV": 1.06, "neighbours_at_the_top_Å": "O 2.01, O 2.05, O 2.05, O 2.19, O 2.42, O 2.49, O 2.75", "next_site_eV": 0.85, "neighbours_there_Å": "O 2.01, O 2.05, O 2.07, O 2.10, O 2.12, O 2.29, O 2.94", "guest_moves_Å": 1.8, "film's_largest_move_Å": 0.3}, {"neighbours_at_the_top_Å": "O 1.95, O 2.02, O 2.07, O 2.08, O 2.16", "next_site_eV": 1.19, "neighbours_there_Å": "O 2.07, O 2.11, O 2.17, O 2.19, O 2.20, O 2.25, O 2.75", "guest_moves_Å": 3.5, "film's_largest_move_Å": 0.8, "lesser_sites_passed": 1}, {"top_eV": 2.5, "neighbours_at_the_top_Å": "O 1.99, O 2.03, O 2.03, O 2.04, O 2.69, O 2.95", "next_site_eV": 0.72, "neighbours_there_Å": "O 2.06, O 2.09, O 2.10, O 2.12, O 2.12, O 2.16", "guest_moves_Å": 2.7, "film's_largest_move_Å": 0.8, "lesser_sites_passed": 1}, {"top_eV": 1.84, "neighbours_at_the_top_Å": "O 1.98, O 2.00, O 2.05, O 2.16, O 2.20, O 2.76", "next_site_eV": 1.16, "neighbours_there_Å": "O 2.05, O 2.07, O 2.10, O 2.16, O 2.24, O 2.26, O 2.46", "guest_moves_Å": 3.2, "film's_largest_move_Å": 0.9, "lesser_sites_passed": 2}, {"top_eV": 1.93, "neighbours_at_the_top_Å": "O 2.02, O 2.02, O 2.06, O 2.17, O 2.32, O 2.38, O 2.74", "next_site_eV": 1.26, "neighbours_there_Å": "O 2.07, O 2.10, O 2.11, O 2.12, O 2.22, O 2.34", "guest_moves_Å": 2.4, "film's_largest_move_Å": 1.1, "lesser_sites_passed": 1}, {"top_eV": 2.01, "neighbours_at_the_top_Å": "O 1.98, O 2.05, O 2.17, O 2.26, O 2.35, O 2.62, O 2.93", "next_site_eV": 1.73, "neighbours_there_Å": "O 2.01, O 2.04, O 2.05, O 2.20, O 2.21", "guest_moves_Å": 2.0, "film's_largest_move_Å": 0.8, "lesser_sites_passed": 1}], "film's_bonds_changed_at_the_end": {"broken": {"Nb–O": 1}, "made": {"Nb–O": 1}}, "lasting_change_in_the_film_eV": 0.0}}}, "run_times": ["further relaxations at one charge, in r²SCAN at the searches' cutoff, in our DFT code, 2 runs (106 atoms): 78 to 96 s each on one H100.", "a stretch of the search for hops, in r²SCAN at the searches' cutoff, in our DFT code, 4 runs (106 atoms): 369 to 509 s each on one H100.", "searches for saddles and their ends with a learned potential, and not DFT, 4 runs (106 atoms): 276 to 559 s each on one shared H100.", "saddles from proposed paths, in r²SCAN at the searches' cutoff, in our DFT code, 2 runs (106 atoms): 103 to 107 s each on one H100.", "bands that could complete a lower chain, in r²SCAN at the searches' cutoff, in our DFT code, 2 runs (106 atoms): 41 to 46 s each on one H100.", "single points in r²SCAN, with the search for lower states, in our DFT code, 8 runs (105 to 106 atoms): 164 to 566 s each on 8 vCPUs (AMD EPYC 9755).", "single points in r²SCAN, then r²SCAN+rVV10, then PBEsol, with the search for lower states, in our DFT code, 4 runs (106 atoms): 150 to 162 s each on 8 vCPUs (AMD EPYC 9755).", "single points in HSE06, then DD-PBE0, with the search for lower states, in our DFT code, 4 runs (106 atoms): 16 to 22 s each on one H100.", "relaxations of the film with the guest taken out, in r²SCAN at the searches' cutoff, in our DFT code, 2 runs (105 atoms): 283 to 530 s each on 4 vCPUs (AMD EPYC 9755)."]}